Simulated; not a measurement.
{"formula": "AgNbO3", "space_group": "Pm-3m", "property": "Seebeck coefficient against doping and temperature", "of": {"carriers": "holes"}, "method": {"name": "Boltzmann equation at a constant relaxation time, on r²SCAN's bands with spin–orbit coupling", "program": "The DFT code and BoltzTraP2 26.3.1", "known_error": "In our only tests with gaps over 1 eV in r²SCAN, on three oxides and TiCoSb, whose gaps reach 2.2 eV, it fell short of all 14 measured coefficients, typically by a third."}, "notes": ["BoltzTraP2 interpolated the bands from 212 k-points that symmetry leaves distinct, and misses further points near the edges by about 1 meV.", "Each mass is that of one parabolic band with as many holes and the same conductivity or Seebeck coefficient.", "While one sign of carrier conducts, the coefficient depends on how the relaxation time changes with energy, and not on its length. The second set of values has scattering in proportion to the density of states, which in doped crystals missed measurements by more, nearly always falling short, and sometimes had the wrong sign.", "Doping only moves the Fermi level in the static crystal's bands, which is crude at 10²¹ per cm³. Phonon drag and polarons are left out, and whether the crystal can be so doped or so heated isn't calculated.", "The remaining notes are on the crystal's structure and ground state.", "A real form can lie above another if it is made at high pressure or temperature. DFT can also misrank two forms, as r²SCAN puts rutile above anatase, and hcp Co above bcc.", "r²SCAN puts Cu's and Ag's filled d levels too high, so such a compound's gap is typically 0.8 to 1.5 eV too narrow, and can close."], "caution": "Some of these results are doubtful; see the notes after them.", "structure": {"cell": {"a": 3.961}, "sites": [["Ag", "1a", 0, 0, 0], ["Nb", "1b", 0.5, 0.5, 0.5], ["O", "3c", 0, 0.5, 0.5]], "relaxed_in": "r²SCAN", "starting_structure": "a calculated one from the Materials Project"}, "values": {"net_doping_per_cm3": [1e+18, 1e+19, 1e+20, 1e+21], "seebeck_coefficient_microvolt_per_K": {"300 K": [692, 495, 303, 160], "600 K": [850, 652, 455, 270], "900 K": [912, 715, 517, 323]}, "seebeck_coefficient_with_scattering_by_density_of_states_microvolt_per_K": {"300 K": [606, 408, 215, 50], "600 K": [728, 530, 333, 150], "900 K": [800, 612, 415, 224]}, "conductivity_over_relaxation_time_1e18_per_ohm_m_s": {"300 K": [0.014, 0.14, 1.4, 12], "600 K": [0.01, 0.1, 0.99, 9.3], "900 K": [0.0078, 0.078, 0.78, 7.5]}, "undoped_seebeck_coefficient_microvolt_per_K": {"900 K": -818}, "undoped_seebeck_coefficient_with_scattering_by_density_of_states_microvolt_per_K": {"900 K": -1020}, "undoped_conductivity_over_relaxation_time_1e18_per_ohm_m_s": {"900 K": 0.00066}, "undoped_carriers_of_each_sign_per_cm3": {"900 K": 1.1e+16}, "fermi_level_below_the_valence_band_top_eV": {"300 K": [-0.14, -0.08, -0.02, 0.06], "600 K": [-0.36, -0.24, -0.12, 0.0], "900 K": [-0.62, -0.44, -0.26, -0.08]}, "conductivity_mass_in_electron_masses": {"300 K": [1.9, 1.9, 2.0, 2.3], "600 K": [2.8, 2.8, 2.9, 3.0], "900 K": [3.6, 3.6, 3.6, 3.7]}, "seebeck_mass_in_electron_masses": {"300 K": [4.7, 4.7, 4.8, 6.7], "600 K": [7.9, 7.9, 8.0, 8.6], "900 K": [8.6, 8.6, 8.6, 8.8]}, "highest_power_factor_over_relaxation_time_1e10_W_per_m_K2_s": {"300 K": 31, "600 K": 68, "900 K": 78}, "doping_at_that_power_factor_per_cm3": {"300 K": 1e+21, "600 K": 1e+21, "900 K": 1e+21}, "seebeck_coefficient_at_that_power_factor_microvolt_per_K": {"300 K": 160, "600 K": 270, "900 K": 323}, "gap_of_these_bands_eV": 1.79}, "ground_state": {"method": "r²SCAN", "program": "dft", "energy_above_hull_meV_per_atom": 45, "magnetic_order": "none"}, "notes_on_the_results": {"notes": ["The bands have a gap of 1.79 eV, against a gap of 1.80 eV without spin–orbit coupling.", "Within 0.3 eV of their top, the valence bands have maxima at M (3 valleys), at X (3 valleys, 0.08 eV lower), at a point near k = (0.31, 0.31, 0.31) (8 valleys, 0.12 eV lower), at a point near k = (0.32, 0.32, 0.32) (8 valleys, 0.17 eV lower) and further off at other points. Here k is in the reciprocal axes of the conventional cell. Valleys with a barrier of under 15 meV between them count as one.", "At 900 K and light doping, the undoped crystal's own electrons and holes shrink the second set's values, which then hang on the gap.", "The undoped values hang on the gap, and the coefficient above all on the assumption that electrons and holes have the same relaxation time. At 900 K they hold only for a perfect crystal, since a real one's defects can outnumber so few carriers. At 900 K the coefficient can be tens of μV/K off, since the sums count no state over 18 kT from the Fermi level. At 300 and 600 K the gap is too wide for the sums to give them.", "The highest power factor is sought among the dopings of 10¹⁷ to 10²¹ per cm³ that give the coefficient the carriers' own sign, and leave the Fermi level within 0.5 eV of the gap. At 300, 600 and 900 K it is still rising at one of those limits.", "The remaining notes are on the crystal's structure and ground state.", "The crystal lies 45 meV per atom above another structure of this formula, one built by analogy in space group C2/m.", "Another structure of this formula, a measured one (COD 1100916) in space group Pbcm, lies 29 meV per atom below the crystal."]}, "run_times": {"this_property": ["r²SCAN+SOC single point with band energies, 2 runs (5 atoms, 128 k-points): 8 s (bands at 40 k-points) and 11 s (bands at 82 k-points) on 4 vCPUs (AMD EPYC).", "r²SCAN+SOC single point with band energies (5 atoms, 128 k-points, bands at 126 k-points): 8 s on 16 vCPUs (AMD EPYC).", "BoltzTraP2, band interpolation and Boltzmann transport (5 atoms, 9 bands, 212 irreducible k-points): 7 s on 4 vCPUs (Intel Xeon).", "BoltzTraP2, band interpolation and search for valleys (5 atoms, 9 bands, 212 irreducible k-points): 3 s on 4 vCPUs (Intel Xeon).", "Together these used 4.1 vCPU-minutes."]}}